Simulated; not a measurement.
{"formula": "ZrV2B6", "space_group": "P6/mmm", "property": "electric field gradients and quadrupole couplings", "method": {"name": "r²SCAN", "program": "dft", "known_error": "In our tests on 74 crystals, none a known magnet or with a U, 83 quadrupole couplings lay typically 10% from the measured ones, but small ones can be far off, and in four salts with nearly degenerate d orbitals Fe's Mössbauer splittings were mostly 1.6 to 3 times too large."}, "notes": ["The gradients are for atoms at rest. Vzz is the tensor's principal value of largest size. A coupling is the size of eQVzz/h, for the isotope's tabulated quadrupole moment Q (Stone, IAEA, INDC(NDS)-0833, 2021)."], "caution": "Some of these results are doubtful; see the notes after them.", "values": {"sites": {"Zr": {"Vzz_1e21_V_per_m2": 1.94, "asymmetry": 0.04, "isotope": "91Zr", "quadrupole_coupling_size_MHz": 8.26, "highest_NQR_line_MHz": 2.48}, "V": {"Vzz_1e21_V_per_m2": 1.57, "asymmetry": 0.31, "isotope": "51V", "quadrupole_coupling_size_MHz": 1.97, "highest_NQR_line_MHz": 0.419}, "B": {"Vzz_1e21_V_per_m2": -0.51, "asymmetry": 0.38, "Vzz_axis": "at right angles to c (towards a neighbouring B)", "isotope": "11B", "quadrupole_coupling_size_MHz": 0.505, "highest_NQR_line_MHz": 0.259}}}, "structure": {"cell": {"a": 5.276, "c": 3.275}, "sites": [["Zr", "1a", 0, 0, 0], ["V", "2c", "1/3", "2/3", 0], ["B", "6k", 0.3394, 0, 0.5]], "relaxed_in": "r²SCAN", "starting_structure": "a calculated one from the Alexandria database"}, "ground_state": {"method": "r²SCAN", "program": "dft", "energy_above_hull_meV_per_atom": 89, "magnetic_order": "antiferromagnetic"}, "notes_on_the_results": {"notes": ["By Löwdin's projections, B's p orbital along the axis of Vzz holds 0.89 electrons, and the two across it 0.88 each on average. These counts move charge from anions to cations, so they compare only between sites with like neighbours, and to about 0.03 electron. In our tests an imbalance of under 0.2 electron followed the gradient poorly.", "At Zr and V, a coarser mesh of k-points may change the gradient by up to a quarter, or by 0.04 × 10²¹ V/m² where it is small.", "The gradients are those of the magnetic state, whose order, uneven filling of the orbitals or slight distortion can give a site a gradient or an asymmetry that the structure's symmetry forbids. Where it makes a site's atoms differ, the largest is given. Vzz runs from −0.51 to −0.49 at B. An NQR line leaves out the hyperfine field of that order, which would split it.", "The remaining notes are on the crystal's structure and ground state.", "Only some starts reach its moments, and DFT often gives such a metal moments that the real one lacks, so this one's may not be real."]}, "run_times": {"this_property": ["r²SCAN single point with electric field gradients, 2 runs (18 atoms, spin-polarised): 19 s (576 k-points) and 41 s (1,152 k-points) on 16 vCPUs (AMD EPYC).", "r²SCAN single point (18 atoms, 800 k-points, spin-polarised): 33 s on 16 vCPUs (AMD EPYC).", "Together these used 25 vCPU-minutes."]}}